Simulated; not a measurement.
{"formula": "Pt6Ga2B", "space_group": "Fm-3m", "property": "optical response and colour of a metal", "method": {"name": "r²SCAN", "program": "dft", "known_error": "In our tests on 21 metals, its reflectance near 633 nm missed the measured one by 4 percentage points in the median, but by 19 to 28 in copper, TiN and AuAl₂, and in an earlier test by 38 in VN."}, "notes": ["The spectrum is that of independent particles, without local fields or spin–orbit coupling. The free electrons' damping isn't calculated, but taken as 0.1 eV. The transitions between bands are smeared by 0.1 eV, and their lifetimes, which would smooth peaks and dips, are left out.", "A reflectance is a flat surface's at normal incidence, and the colour is that of its mirror reflection in daylight. They and ε are means over polarisations. The film is free-standing and has that mean ε, and the sunlight is AM1.5G. The sphere is far smaller than the wavelength, and a value for a range is a mean over photon energy. The dip is the lowest clear local minimum from 390 to 750 nm, and its place is only rough.", "The lowest plasmon is taken as the first energy at which ε₁ rises through zero with an ε₂ under 2, or under 5 if that zero is sharp. The strongest peak of energy loss can lie far higher. Over 8 eV ε₁ often grazes zero, so the plasmon can be many eV wide, and another zero could have counted. Its energy hasn't been tested against measurement."], "values": {"unscreened_plasma_energy_of_free_electrons_eV": 3.46, "lowest_plasmon_eV": 14.83, "interband_onset_eV": null, "reflectance_percent": {"450 nm": 52, "550 nm": 64, "633 nm": 65, "650 nm": 64}, "permittivity_at_633_nm": {"ε1": 5.6, "ε2": 46}, "dip_in_reflectance": {"wavelength_nm": 460, "reflectance_percent": 51}, "interband_ε2": {"0.5 eV": 7.7, "0.75 eV": 4.7, "1 eV": 9.9, "1.25 eV": 22, "1.5 eV": 29, "2 eV": 45, "3 eV": 18, "5 eV": 8.4}, "colour_CIELAB": {"L*": 83, "a*": 0, "b*": 9, "C*": 9}, "sunlight_absorbed_by_an_opaque_piece_percent": 44, "daylight_through_a_10_nm_film_percent": 14, "absorption_of_a_small_sphere_in_water_um2_per_um3": {"400 to 700 nm": 11, "700 to 1350 nm": 2.0}, "mean_interband_ε2_from_800_to_2500_nm": 14}, "structure": {"cell": {"a": 8.064}, "sites": [["Pt", "24e", 0.2562, 0, 0], ["Ga", "8c", 0.25, 0.25, 0.25], ["B", "4a", 0, 0, 0]], "relaxed_in": "r²SCAN", "starting_structure": "a calculated one from the Alexandria database"}, "ground_state": {"method": "r²SCAN", "program": "dft", "energy_above_hull_meV_per_atom": 111, "magnetic_order": "none"}, "notes_on_the_results": {"notes": ["The mean ε₁ first rises through zero at 0.64 eV, but with an ε₂ of 8.2 that is too damped to count as a plasmon. The lowest zero that is sharp, or has little loss, is the plasmon at 14.83 eV.", "Up to 8 eV, the mean ε₂ of the transitions between bands has local peaks of 45 at 1.9 eV and 11 at 5.8 eV. It is already over 1 at 0.3 eV, the lowest energy that is looked at, so no onset is given. A clear window, in which it stays under 1 just above the plasmon, is looked for only where the plasmon lies under 5 eV.", "Between 0.5 and 5 eV, a small sphere of it in water absorbs with its most prominent peak at 0.63 eV, where its cross-section for each volume is 7.6 μm² per μm³ and ε is −1.8 + 8.6i. By 5 eV that cross-section has risen further, to 47. The sphere's plasmon needs ε₁ near −3.5 and a small ε₂.", "The remaining notes are on the crystal's structure and ground state.", "Spin–orbit coupling takes the ground state's density of states at the Fermi level from 0.49 to 0.37 per eV per atom."]}, "run_times": {"this_property": ["r²SCAN single point with independent-particle optics (9 atoms, 8×8×8 k-mesh, 143 bands, k·p interpolation between the k-points): 51 s on 4 vCPUs (AMD EPYC)."]}}